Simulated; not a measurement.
{"formula": "AgVOF4", "space_group": "P2_1/c", "property": "electronic permittivity and Born charges", "method": {"name": "HSE06 perturbation theory, with the ions held, on the structure from r²SCAN", "program": "dft", "known_error": "In our tests of HSE06 on 19 crystals without moments, the electronic permittivity was typically 2% from the measured one, and at worst 35% too low."}, "notes": ["The indices and the reflectance, at normal incidence, hold well below the gap and above the vibrations, and the polarisability is by Clausius and Mossotti's relation. A single permittivity is a mean over directions, and the single index and the reflectance follow from the mean electronic permittivity. The principal indices are listed lowest first, and the birefringence is their spread.", "Tensors have x along a and y in the plane of a and b, and a Born tensor is that of the atom at its site's listed position, with a row for each direction of the field. An element's sites are numbered in the structure's order.", "The structure's stability wasn't tested in HSE06.", "The remaining notes are on the crystal's structure and ground state.", "r²SCAN puts Cu's and Ag's filled d levels too high, so such a compound's gap is typically 1 to 2 eV too narrow, and can close."], "caution": "The crystal's structure or ground state is in some doubt; see the notes after the results.", "structure": {"cell": {"a": 5.439, "b": 4.912, "c": 13.811, "beta": 98.48}, "sites": [["Ag", "4e", 0.1739, -0.0317, 0.4159], ["V", "4e", 0.3412, -0.0018, 0.1419], ["O", "4e", 0.1693, 0.7036, 0.5712], ["F", "4e", 0.1163, 0.2126, 0.1878], ["F", "4e", 0.3894, 0.2217, 0.5599], ["F", "4e", 0.3507, 0.1094, 0.8717], ["F", "4e", 0.3809, 0.6748, 0.7592]], "relaxed_in": "r²SCAN", "starting_structure": "a calculated one from the Materials Project"}, "values": {"electronic_permittivity": 3.07, "refractive_index": 1.75, "principal_refractive_indices": [1.714, 1.765, 1.78], "birefringence": 0.066, "reflectance_below_the_gap": 0.075, "electronic_polarisability_Å3_per_formula_unit": 8.9, "electronic_permittivity_tensor": [[3.05, 0, 0.08], [0, 3.17, 0], [0.08, 0, 3.0]], "born_charges_e": [{"site": "Ag", "mean": 1.39, "tensor": [[1.43, 0.11, 0.07], [0.07, 1.44, 0.19], [-0.01, 0.05, 1.32]]}, {"site": "V", "mean": 4.36, "tensor": [[4.28, -0.13, -0.13], [-0.19, 4.41, -0.36], [0.03, -0.22, 4.39]]}, {"site": "O", "mean": -1.11, "tensor": [[-0.95, 0.59, -0.52], [0.59, -1.26, 0.67], [-0.51, 0.66, -1.14]]}, {"site": "F1", "mean": -1.1, "tensor": [[-1.28, 0.68, 0.24], [0.84, -1.22, -0.13], [0.29, -0.16, -0.79]]}, {"site": "F2", "mean": -1.2, "tensor": [[-0.88, 0.37, 0.28], [0.31, -1.65, -0.89], [0.18, -0.64, -1.06]]}, {"site": "F3", "mean": -1.11, "tensor": [[-1.95, 0.55, 0.23], [0.44, -0.79, 0.07], [0.1, 0.02, -0.58]]}, {"site": "F4", "mean": -1.24, "tensor": [[-0.65, -0.3, -0.17], [-0.22, -0.93, -0.71], [-0.09, -0.85, -2.14]]}]}, "ground_state": {"method": "r²SCAN", "program": "dft", "energy_above_hull_meV_per_atom": 0, "magnetic_order": "none"}, "notes_on_the_results": {"notes": ["The remaining notes are on the crystal's structure and ground state.", "The crystal's relaxation moved far from the starting structure."]}, "run_times": {"this_property": ["HSE06 single point (28 atoms, 12 k-points): 26 s on 16 vCPUs (Intel Xeon).", "HSE06 DFPT permittivity and Born charges with their ground state (28 atoms, 12 k-points, further k-points of its own for the field's response): 93 s on 16 vCPUs (AMD EPYC).", "Together these used 32 vCPU-minutes."]}}